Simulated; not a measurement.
{"formula": "MgCdO2", "space_group": "Cm", "property": "point defect", "of": {"defect": "interstitial H"}, "method": {"name": "DD-RSH-CAM supercell at one k-point, with the atoms held where r²SCAN left them after a search in PBEsol, and corrected for its size", "program": "VASP 6.6.1, with our DFT code for the band gap and the permittivities, and pydefect 0.10.1 for the correction", "known_error": "Hydrogen's levels were 0.13 eV from measured ones on average in eight semiconductors."}, "notes": ["Charges from +1 to −1 were calculated, in a supercell of 72 atoms whose images lie 10.1 Å apart. There, at one mean-value k-point, away from Γ, VASP relaxed eleven defect structures with PBEsol, and then, with r²SCAN, the best at each charge that the defect held. A relaxation stops, often at its first step in the second functional, once it is predicted to gain under 4 meV more in the first or 8 meV in the second, and that gain is counted. One that runs out of steps may have up to 50 meV left. The size correction (after Kumagai and Oba) uses a static permittivity of 7.3 to 8.1 by axis.", "VASP then ran DD-RSH-CAM on four of the defect's structures and on the perfect cell, with the atoms held. Those are the states that were stable in r²SCAN or might become so, and the hybrid hasn't tested any other charge. The valence-band top is the perfect cell's highest level, moved by r²SCAN's step from its k-point to the true top, and the gap of 3.7 eV is DD-RSH-CAM's by our DFT code. DD-RSH-CAM's share of exact exchange falls from 100% at short range to 26% at long range, which is the inverse of the crystal's electronic permittivity, and is half way between at 0.4 Å.", "Only its likeliest places were calculated, so a lower one may have been missed. Only the nearest neighbours are listed, so longer bonds may be left out.", "The remaining notes are on the crystal's structure and ground state.", "The gap of an oxide of Zn, Cd, In or tetravalent Sn in r²SCAN is often half the real one."], "caution": "Some of these results are doubtful; see the notes after them.", "structure": {"cell": {"a": 11.229, "b": 3.363, "c": 5.952, "beta": 99.67}, "sites": [["Mg", "2a", 0, 0, 0], ["Mg", "2a", 0.2581, 0, 0.7583], ["Cd", "2a", 0.5074, 0, 0.5137], ["Cd", "2a", 0.7488, 0, 0.2342], ["O", "2a", 0.0811, 0, 0.7308], ["O", "2a", 0.3088, 0, 0.4593], ["O", "2a", 0.549, 0, 0.1668], ["O", "2a", 0.8222, 0, 0.9148]], "relaxed_in": "r²SCAN", "starting_structure": "a calculated one from the Alexandria database"}, "values": {"host_band_gap_eV": 3.74, "stable_charges": [1, 0], "transition_levels": [{"charges": "+1/0", "above_valence_band_eV": 3.68, "below_conduction_band_eV": 0.06, "kind": "shallow donor"}]}, "ground_state": {"method": "r²SCAN", "program": "our DFT code", "energy_above_hull_meV_per_atom": 121, "magnetic_order": "none"}, "notes_on_the_results": {"notes": ["As the Fermi level rises through the gap, the defect's charge goes from +1 to 0. (+1/0) is shallow: no deeper state of its electron was found, and a hydrogen-like model with a calculated band mass of 0.27 free-electron masses binds it by roughly 0.062 eV. No negative state was found to be stable in the gap.", "Counting from the valence-band top, the study from r²SCAN's energies, in HSE06's gap of 2.4 eV, has (+1/0) shallow, about 0.062 eV from the conduction-band bottom by a hydrogen-like model.", "At a charge of +1, it has 1 O at 1.00 Å.", "These further numbers aren't settled. Another state at a charge of 0 isn't counted, since some of the charge is in a band. If it is counted, then by DD-RSH-CAM's own states, at +1, 0 and −1, (+1/0) lies 0.25 eV inside the conduction band. The energy of so spread an electron depends on the cell. At its one k-point, the perfect crystal's lowest empty level lies 1.02 eV above the conduction-band bottom, and the electron gains up to 0.45 eV by exchange with itself.", "A shallow level's depth isn't the hybrid's own, since the model takes its mass and permittivity from the study in r²SCAN. In our tests on nine oxides of Zn, Cd or main-group metals, DD-RSH-CAM's gap was always wider than the measured one, by 0.7 eV on average. So this gap may be too wide, and levels may lie nearer one edge or both than is given.", "The remaining notes are on the crystal's structure and ground state.", "Another structure of this formula, one from OQMD in space group R-3m, lies 62 meV per atom below the crystal."]}, "run_times": {"this_property": ["Our DFT code, r²SCAN DFPT permittivity and Born charges with their ground state (8 atoms, 216 k-points, further k-points of its own for the field's response): 75 s on 16 vCPUs (AMD EPYC).", "Our DFT code, RPA@r²SCAN dielectric matrix at one q-point with its ground state (8 atoms, 6 k-points, 995 empty bands, 150 eV screening cutoff): 15 s on 16 vCPUs (AMD EPYC).", "Our DFT code, DD-RSH-CAM single point (8 atoms, 128 k-points): 70 s on 16 vCPUs (Intel Xeon).", "Our DFT code, r²SCAN single point (8 atoms, 80 k-points): 5 s on 4 vCPUs (AMD EPYC).", "Our DFT code, HSE06 single point (8 atoms, 128 k-points): 41 s on 16 vCPUs (AMD EPYC).", "Our DFT code, r²SCAN single point with band energies (8 atoms, 225 k-points, bands at 4 k-points): 7 s on 4 vCPUs (AMD EPYC).", "Our DFT code, r²SCAN DFPT Γ-point phonons, permittivity and Born charges with their ground state (8 atoms, 216 k-points, further k-points of its own for the field's response): 83 s on 16 vCPUs (AMD EPYC).", "pydefect, finite-size charge corrections, 13 runs: 2 to 3 s each on 4 vCPUs (AMD EPYC), summing to 33 s.", "Its runs, timed or not, include those on the perfect crystal, and the semilocal search for the defect's structures."]}}